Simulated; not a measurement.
{"formula": "Ca4FeN4", "space_group": "Ibca", "property": "orbital make-up of the electronic states", "method": {"name": "r²SCAN, with Löwdin's projections of the states", "program": "our DFT code", "known_error": "In our tests on 61 crystals, our DFT code and VASP agreed within 0.05 eV on a centre and 1 point on a share nine times in ten, but another choice of orbitals often changes a share by 10 to 60% of itself, and typically moves a centre by 0.1 eV, or by 0.3 for an early metal's d and 0.7 for a metal's p."}, "notes": ["Our DFT code projects the states on free atoms' orbitals, made orthogonal by Löwdin's method, and our own script averages over energy, so counts and shares are approximate.", "A shell's centre is the mean energy of the middle 80% of its filled states, over all its element's atoms, and its marks are the means around their 10% and 90% points. Its count includes its share of the bonds, so a formally empty shell has one too.", "What a shell has below the lowest energy that is counted, as in the 2s bands of N, O and F, is left out, so its count can be short.", "Energies are from the valence-band top, and states are counted down to −12 eV. A shell may have gaps between its marks, so its centre is a mean and needn't be a level. Weight in a distant band can pull a mark far out, and the centre too.", "The shares of the highest filled and the lowest empty state are means over any states that are degenerate with them. Those within 0.3 eV can differ, since a flatter band nearby can outweigh that state.", "The rest of the states lies in shells that aren't named, such as most elements' outer s, or in no orbital, as between the atoms. Most metals' empty p shells aren't projected on, so their neighbours' counts and shares take in part of that weight.", "The empty d shell of Ca is projected on for the shares, and not for the counts.", "The d shell of Ca is wide enough to take in part of the neighbours' states, so its weight in the filled states can be too high.", "The remaining notes are on the crystal's structure and ground state.", "r²SCAN can choose the wrong magnetic order, or give one to a crystal that really has none."], "caution": "The crystal's structure or ground state is in some doubt; see the notes after the results.", "structure": {"cell": {"a": 6.826, "b": 6.938, "c": 22.241}, "sites": [["Ca", "8d", 0.25, 0.0021, 0], ["Ca", "8e", 0, 0.25, 0.1107], ["Ca", "16f", 0.1711, 0.1022, 0.3067], ["Fe", "8e", 0, 0.25, 0.4217], ["N", "8e", 0, 0.25, 0.2205], ["N", "8e", 0, 0.25, 0.4992], ["N", "16f", 0.1501, 0.1, 0.8826]], "relaxed_in": "r²SCAN", "starting_structure": "a calculated one from the Open Quantum Materials Database"}, "values": {"filled_shells": {"Fe 3d": {"electrons_per_atom": 6.2, "centre_eV": -3.36, "lower_mark_eV": -5.2, "upper_mark_eV": -0.8}, "N 2p": {"electrons_per_atom": 4.6, "centre_eV": -2.45, "lower_mark_eV": -4.6, "upper_mark_eV": -0.6}}, "shares_within_0.3_eV_of_the_valence_band_top_percent": {"N 2p": 74, "Ca 3d": 15, "Fe 3d": 9, "the rest": 3}, "shares_within_0.3_eV_of_the_conduction_band_bottom_percent": {"N 2p": 40, "Fe 3d": 34, "Ca 3d": 19, "the rest": 6}, "shares_of_the_highest_filled_state_percent": {"N 2p": 82, "Ca 3d": 12, "Fe 3d": 2, "the rest": 3}, "shares_of_the_lowest_empty_state_percent": {"Fe 3d": 38, "N 2p": 34, "Ca 3d": 21, "the rest": 6}}, "ground_state": {"method": "r²SCAN", "program": "our DFT code", "energy_above_hull_meV_per_atom": 0, "magnetic_order": "antiferromagnetic"}, "notes_on_the_results": {"notes": ["The remaining notes are on the crystal's structure and ground state.", "Without a U, the gap in r²SCAN of a compound with moments on an open d shell can be several times too narrow."]}, "run_times": {"this_property": ["Our DFT code, r²SCAN single point with density of states, 2 runs (36 atoms, 4×4×4 k-mesh, 9×9×9 k-mesh for the density of states, spin-polarised): 5.1 to 5.4 min each on 16 vCPUs (AMD EPYC).", "Of these, the runs added for the analysis of the shells (methods run: r²SCAN) used 87 vCPU-minutes.", "Of these, the runs added for the analysis of the band edges (methods run: r²SCAN) used 81 vCPU-minutes.", "A calculation may also rest on runs that weren't added for it."]}}